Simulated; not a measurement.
{"formula": "NbMnPd4", "space_group": "C2/m", "property": "orbital make-up of the electronic states", "method": {"name": "r²SCAN, with Löwdin's projections of the states", "program": "our DFT code", "known_error": "In our tests on 61 crystals, our DFT code and VASP agreed within 0.05 eV on a centre and 1 point on a share nine times in ten, but another choice of orbitals often changes a share by 10 to 60% of itself, and typically moves a centre by 0.1 eV, or by 0.3 for an early metal's d and 0.7 for a metal's p."}, "notes": ["Our DFT code projects the states on free atoms' orbitals, made orthogonal by Löwdin's method, and our own script averages over energy, so counts and shares are approximate.", "A shell's centre is the mean energy of the middle 80% of its filled states, over all its element's atoms, and its marks are the means around their 10% and 90% points. Its count includes its share of the bonds, so a formally empty shell has one too.", "Energies are from the Fermi level, and states are counted down to −12 eV, or −17 for Nb 4d. A shell may have gaps between its marks, so its centre is a mean and needn't be a level. Weight in a distant band can pull a mark far out, and the centre too.", "Densities of states are of both spins, and are converged to about 5%, except beside narrow peaks and in dips. Those at the Fermi level are averaged over about 0.1 eV, so beside a steep edge they take in its tail.", "The rest of the states lies in shells that aren't named, such as most elements' outer s, or in no orbital, as between the atoms. Most metals' empty p shells aren't projected on, so their neighbours' counts and shares take in part of that weight.", "The remaining notes are on the crystal's structure and ground state.", "r²SCAN can give a metal moments that are too large, or that the real one lacks, and can choose the wrong order."], "values": {"filled_shells": {"Nb 4d": {"electrons_per_atom": 4.1, "centre_eV": -2.61, "lower_mark_eV": -5.1, "upper_mark_eV": -0.3}, "Mn 3d": {"electrons_per_atom": 5.4, "centre_eV": -3.22, "lower_mark_eV": -4.9, "upper_mark_eV": -1.4}, "Pd 4d": {"electrons_per_atom": 9.3, "centre_eV": -3.14, "lower_mark_eV": -5.0, "upper_mark_eV": -1.2}}, "states_at_the_fermi_level_per_eV_per_atom": 0.52, "mean_states_per_eV_per_atom_in_ranges_from_the_fermi_level": {"−1.5 to 0 eV": 0.96, "−0.3 to 0 eV": 0.59, "0 to 0.3 eV": 0.49, "0 to 1.5 eV": 0.52}, "shares_at_the_fermi_level_percent": {"Nb 4d": 36, "Pd 4d": 35, "Mn 3d": 8, "the rest": 21}, "states_at_the_fermi_level_per_eV_per_atom_of_its_element": {"Nb 4d": 1.14, "Mn 3d": 0.26, "Pd 4d": 0.27}}, "structure": {"cell": {"a": 9.309, "b": 2.813, "c": 7.665, "beta": 114.37}, "sites": [["Nb", "2a", 0, 0, 0], ["Mn", "2c", 0, 0, 0.5], ["Pd", "4i", 0.3316, 0, 0.1702], ["Pd", "4i", 0.339, 0, 0.6644]], "relaxed_in": "r²SCAN", "starting_structure": "a calculated one from the Alexandria database"}, "ground_state": {"method": "r²SCAN", "program": "our DFT code", "energy_above_hull_meV_per_atom": 73, "magnetic_order": "antiferromagnetic"}, "notes_on_the_results": {"notes": ["Within 1.5 eV of the Fermi level the density of states, per eV and atom and averaged over about 0.1 eV, is highest (1.67) at −1.35 eV. Within 1.5 eV of the Fermi level it is lowest (0.44) at +1.20 eV."]}, "run_times": {"this_property": ["Our DFT code, r²SCAN single point with density of states (12 atoms, 280 k-points, 1,950-point k-mesh for the density of states, spin-polarised): 5.2 min on 16 vCPUs (Intel Xeon)."]}}